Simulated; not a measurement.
{"formula": "CoZn7", "space_group": "Fm-3m", "property": "electric field gradients and quadrupole couplings", "method": {"name": "r²SCAN", "program": "dft", "known_error": "In our tests on 74 crystals, none a known magnet or with a U, 83 quadrupole couplings lay typically 10% from the measured ones, but small ones can be far off, and in four salts with nearly degenerate d orbitals Fe's Mössbauer splittings were mostly 1.6 to 3 times too large."}, "notes": ["The gradients are for atoms at rest. Vzz is the tensor's principal value of largest size. A coupling is the size of eQVzz/h, for the isotope's tabulated quadrupole moment Q (Stone, IAEA, INDC(NDS)-0833, 2021). A site's number counts its element's sites in the structure's order.", "The gradients are those of the magnetic state, whose order, uneven filling of the orbitals or slight distortion can give a site a gradient or an asymmetry that the structure's symmetry forbids. Where it makes a site's atoms differ, the largest is given. An NQR line leaves out the hyperfine field of that order, which would split it.", "The remaining notes are on the crystal's structure and ground state.", "r²SCAN puts the magnetic metals Cr, Fe and Co too low in energy beside many of their compounds, so one that has been made can seem unstable, most of all where that element is among its competing phases.", "r²SCAN can give a metal moments that are too large, or that the real one lacks, and can choose the wrong order."], "structure": {"cell": {"a": 7.517}, "sites": [["Co", "4a", 0, 0, 0], ["Zn", "4b", 0.5, 0.5, 0.5], ["Zn", "24d", 0, 0.25, 0.25]], "relaxed_in": "r²SCAN", "starting_structure": "a calculated one from the Alexandria database"}, "values": {"sites": {"Co": {"Vzz_1e21_V_per_m2": 0.0}, "Zn1": {"Vzz_1e21_V_per_m2": 0.0}, "Zn2": {"Vzz_1e21_V_per_m2": -3.72, "asymmetry": 0.28, "Vzz_axis": "along ⟨110⟩ (towards a neighbouring Co)", "isotope": "67Zn", "quadrupole_coupling_size_MHz": 11.0, "highest_NQR_line_MHz": 3.25}}}, "ground_state": {"method": "r²SCAN", "program": "dft", "energy_above_hull_meV_per_atom": 74, "magnetic_order": "ferromagnetic"}, "run_times": {"this_property": ["r²SCAN single point with electric field gradients (8 atoms, 16×16×16 k-mesh, spin-polarised): 34 s on 16 vCPUs (AMD EPYC).", "r²SCAN single point with electric field gradients (8 atoms, 12×12×12 k-mesh, spin-polarised): 49 s on 4 vCPUs (AMD EPYC).", "Together these used 12 vCPU-minutes."]}}